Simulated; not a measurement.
{"reaction": "Zr(nBu)Cl3 → ZrCl3 + nBu", "what": "Loss of nBu from butyltrichlorozirconium as a radical, in the gas", "ligands": {"nBu": "butyl"}, "about": "Each species is calculated as one uncharged molecule in vacuum, in its lowest form found, whatever its form in a real solid, liquid or vapour. Molecules are chosen to fill series, and some have never been made.", "series": ["Loss of nBu from M(nBu)Cl3 as a radical, in the gas", "Loss of X from ZrCl3X as a radical, in the gas"], "method": {"program": "The DFT code, in Gaussian basis sets, with all electrons and scalar relativity (X2C).", "structures": "Shapes, conformers and spins were searched with the learned potential OrbMol-v2. The lowest few of each spin were then relaxed in PBE0-D3(BJ), which also gave the harmonic vibrations. That used x2c-TZVPPall on C and H, and the energies' basis on other atoms.", "energies": "Single points on those structures, each with a search for lower electronic states, in x2c-TZVPPall (quadruple zeta from K on) with added diffuse functions, and with no counterpoise correction. Open shells are unrestricted, and so is a singlet where that lowers it. Each species has the spin that is lowest in ωB97M-V, which is the main method. ωB97M(2) is a double hybrid. Its second-order term can fail badly for a partly filled d shell, above all in the first row.", "CCSD(T)": "On restricted Hartree–Fock orbitals, in x2c-TZVPPall, plus MP2's change on going to x2c-QZVPPall with added diffuse functions. Hf to Hg instead have cc-pwCVTZ-PP and cc-pwCVQZ-PP, with core potentials. The valence is correlated, with any shells just under it, and the rest is frozen. It isn't extrapolated to a complete basis.", "thermal_terms": "An ideal gas at 1 bar, of rigid rotors with PBE0-D3(BJ)'s unscaled harmonic vibrations. The entropy of modes under about 100 cm⁻¹ is damped by Grimme's formula. Only one conformer counts, so entropies and free energies of floppy molecules are rough. All the methods share these terms, and the spin–orbit shift.", "charges_and_bond_orders": "Intrinsic charges and spin populations come from the DFT code's own form of intrinsic atomic orbitals, and bond orders are Wiberg–Mayer indices in similar orbitals.", "spin_orbit_coupling": "Its shift is that of self-consistent two-component PBE0, in a triple-zeta basis with spin–orbit core potentials on heavy atoms. A light degenerate radical has its first-order lowering instead, and a free F, Cl or Br atom has its hydride's shift plus that lowering (an atom's from the DFT code's built-in PBE atom)."}, "check_against_measurements": "This reaction counts as unchecked, as the check had too few cases like it. On 30 measured transition metals' bond enthalpies (nearly all to F, Cl or methyl, and none of them to Zr or Hf), ωB97M-V is off by a mean of 18 kJ/mol (4.8%), and passes the marks that were set beforehand.", "check_of_the_search": "Of 139 random reactions that were searched again, with 2.5 times the effort and other random starts, 0 of 263 species and 2 of 32 saddles came out over 4 kJ/mol lower. The largest fall in a barrier was 41 kJ/mol (13%). The reaction enthalpies moved by a mean of 0.1 kJ/mol (0.04%). That leaves out 1 whose repeat hadn't ended.", "products_less_reactants": {"enthalpy_at_298_K_kJ_per_mol": {"ωB97M-V": 281.2, "PBE0-D3(BJ)": 275.1, "r²SCAN-D4": 265.1, "ωB97M(2)": 284.1, "CCSD(T)": 284.1}, "agreement": "The 5 values agree on its sign. They span 19 kJ/mol, or 7% of ωB97M-V's.", "its_parts_kJ_per_mol": {"ωB97M-V electronic energy": 290.1, "spin–orbit shift": -0.1, "PBE0-D3(BJ) zero-point energy": -10.6, "heating to 298 K": 1.8}, "PBE0-D3(BJ)_entropy_at_298_K_J_per_mol_K": 186, "ωB97M-V_Gibbs_energy_at_1_bar_kJ_per_mol": {"298 K": 226, "500 K": 187, "700 K": 149}, "D3(BJ)_dispersion's_part_of_PBE0's_value_kJ_per_mol": 19.1}, "the_broken_bond_in_PBE0-D3(BJ)": {"ligand": "nBu", "distances_Å": {"Zr–C": 2.159}, "bond_order": 0.9, "relaxed_force_constant_N_per_m": 217, "ligand's_intrinsic_charge_e": -0.21, "ligand's_Bader_charge_e": -0.4, "electronic_energy_to_part_the_unrelaxed_fragments_kJ_per_mol": 332, "their_relaxation_afterwards_kJ_per_mol": {"the rest": -18, "the ligand": -30}}, "ceilings_on_the_rate": {"method": "A rough ceiling, as no path was searched: the equilibrium constant, times the rate at which the two products would rejoin if every collision of hard spheres 5 Å across did so, and at most kT/h. A barrier to rejoining, a change of spin or the need to line up makes the real rate lower, perhaps by powers of ten. It's the forward rate alone, in the high-pressure limit, so a small molecule at a reactor's pressure can be far slower, and a surface far faster. The rates aren't checked against measurements, and an error of 10 kJ/mol changes one 8-fold at 300 °C. The methods share their entropies, whose error can be tenfold too, and isn't in the spread.", "200 °C": {"log10_of_the_rate_per_s": {"ωB97M-V": -11.5, "PBE0-D3(BJ)": -10.8, "r²SCAN-D4": -9.7, "ωB97M(2)": -11.8, "CCSD(T)": -11.8}, "spread_across_methods_in_powers_of_ten": 2.1, "in_ωB97M-V": {"set_by": "the products' parting", "ΔH_kJ_per_mol": 280, "log10_of_the_prefactor_of_exp(−ΔH/RT)_per_s": 19.4}}, "300 °C": {"log10_of_the_rate_per_s": {"ωB97M-V": -6.0, "PBE0-D3(BJ)": -5.5, "r²SCAN-D4": -4.6, "ωB97M(2)": -6.3, "CCSD(T)": -6.3}, "spread_across_methods_in_powers_of_ten": 1.7, "in_ωB97M-V": {"set_by": "the products' parting", "ΔH_kJ_per_mol": 279, "log10_of_the_prefactor_of_exp(−ΔH/RT)_per_s": 19.4}}, "400 °C": {"log10_of_the_rate_per_s": {"ωB97M-V": -2.3, "PBE0-D3(BJ)": -1.8, "r²SCAN-D4": -1.0, "ωB97M(2)": -2.5, "CCSD(T)": -2.5}, "spread_across_methods_in_powers_of_ten": 1.5, "in_ωB97M-V": {"set_by": "the products' parting", "ΔH_kJ_per_mol": 278, "log10_of_the_prefactor_of_exp(−ΔH/RT)_per_s": 19.3}}}, "species": [{"species": "Zr(nBu)Cl3", "name": "butyltrichlorozirconium", "formula": "C4H9Cl3Zr", "spin": "singlet", "starts_relaxed": {"by the learned potential": 32, "by DFT, until clearly higher": 3}, "in_PBE0-D3(BJ)": {"bonds_to_the_centre": [{"ligand": "nBu", "count": 1, "distances_Å": {"Zr–C": 2.159}, "bond_order": 0.9, "relaxed_force_constant_N_per_m": 217, "ligand's_intrinsic_charge_e": -0.21}, {"ligand": "Cl", "count": 2, "distances_Å": {"Zr–Cl": 2.345}, "bond_order": 0.99, "relaxed_force_constant_N_per_m": 222, "ligand's_intrinsic_charge_e": -0.37}, {"ligand": "Cl", "count": 1, "distances_Å": {"Zr–Cl": 2.333}, "bond_order": 1.03, "relaxed_force_constant_N_per_m": 232, "ligand's_intrinsic_charge_e": -0.34}], "angles_degrees": {"C–Zr–Cl": [105, 107], "Cl–Zr–Cl": [109, 118]}, "centre's_charge_e": {"intrinsic": 1.28, "Bader": 2.29}, "dipole_moment_D": 3.09, "highest_filled_level_eV": -7.77, "orbital_gap_eV": 5.58, "zero_point_energy_kJ_per_mol": 325.7, "entropy_at_298_K_J_per_mol_K": 475, "strongest_harmonic_infrared_bands_[cm⁻¹,km/mol]": [[380, 60], [405, 120], [472, 50], [550, 42], [2751, 72]], "atoms_Å": "Zr 0.000 0.000 0.000; C 1.541 -0.686 4.469; C 1.010 -1.526 3.323; C -0.113 -0.843 2.557; C -0.590 -1.602 1.322; H 1.950 0.260 4.105; H 2.337 -1.206 5.004; H 0.753 -0.453 5.188; H 0.635 -2.484 3.692; H 1.820 -1.758 2.625; H 0.273 0.182 2.306; H -0.953 -0.609 3.215; H -1.659 -1.816 1.318; H -0.036 -2.528 1.155; Cl -1.348 1.852 0.500; Cl 2.326 0.242 0.205; Cl -0.506 -0.765 -2.145"}}, {"species": "ZrCl3", "name": "zirconium trichloride", "formula": "Cl3Zr", "spin": "doublet", "⟨S²⟩_in_ωB97M-V": 0.751, "starts_relaxed": {"by the learned potential": 16, "by DFT, until clearly higher": 5}, "in_PBE0-D3(BJ)": {"bonds_to_the_centre": [{"ligand": "Cl", "count": 3, "distances_Å": {"Zr–Cl": 2.327}, "bond_order": 1.03, "relaxed_force_constant_N_per_m": 235, "ligand's_intrinsic_charge_e": -0.36}], "angles_degrees": {"Cl–Zr–Cl": [120]}, "centre's_charge_e": {"intrinsic": 1.07, "Bader": 1.92}, "centre's_intrinsic_spin_population": 1.05, "dipole_moment_D": 0.0, "highest_filled_level_eV": -6.25, "orbital_gap_eV": 3.61, "zero_point_energy_kJ_per_mol": 8.6, "entropy_at_298_K_J_per_mol_K": 342, "strongest_harmonic_infrared_bands_[cm⁻¹,km/mol]": [[423, 245]], "atoms_Å": "Zr 0.000 0.000 0.000; Cl 0.529 -2.262 0.126; Cl -2.108 0.664 -0.728; Cl 1.581 1.598 0.600"}}, {"species": "nBu", "name": "butyl radical", "formula": "C4H9", "smiles": "[CH2]CCC", "spin": "doublet", "⟨S²⟩_in_ωB97M-V": 0.753}], "run_times": ["search over shapes, conformers and spins, with the learned potential OrbMol-v2, 3 runs (4 to 17 atoms): 11 to 84 s each on 4 vCPUs (AMD EPYC).", "PBE0-D3(BJ) relaxations and vibrations, in the DFT code (17 atoms): 386 s on 8 vCPUs (AMD EPYC).", "single points in four functionals, with PBE0's charges and bond orders, in the DFT code (17 atoms): 175 s on 8 vCPUs (AMD EPYC).", "PBE0-D3(BJ) relaxations and vibrations, in the DFT code, 2 runs (4 to 13 atoms): 25 to 356 s each on 4 vCPUs (AMD EPYC).", "single points in four functionals, with PBE0's charges and bond orders, in the DFT code, 2 runs (4 to 13 atoms): 35 to 59 s each on 4 vCPUs (AMD EPYC).", "PBE0 single points without and with spin–orbit coupling, in the DFT code (17 atoms): 27 s on 8 vCPUs (AMD EPYC).", "CCSD(T) in a triple-zeta basis, and MP2 in a quadruple-zeta one, in the DFT code (17 atoms): 404 s on 32 vCPUs (Intel Xeon).", "PBE0 single points without and with spin–orbit coupling, in the DFT code, 2 runs (4 to 13 atoms): 21 to 27 s each on 4 vCPUs (AMD EPYC).", "CCSD(T) in a triple-zeta basis, and MP2 in a quadruple-zeta one, in the DFT code, 2 runs (4 to 13 atoms): 82 to 103 s each on 8 vCPUs (AMD EPYC).", "PBE0-D3(BJ) single points of the two unrelaxed fragments, in the DFT code (4 atoms): 17 s on 4 vCPUs (AMD EPYC)."]}